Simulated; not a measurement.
{"formula": "YBiSn2O7", "space_group": "Imma", "property": "dielectric response", "method": {"name": "r²SCAN perturbation theory, at 0 K", "program": "dft", "known_error": "In our tests of r²SCAN on salts of Pb or Bi, without spin–orbit coupling, no electronic permittivity under 10 was compared with a measurement."}, "notes": ["The indices and the reflectance, at normal incidence, hold well below the gap and above the vibrations, and the polarisability is by Clausius and Mossotti's relation. A single permittivity is a mean over directions, and the single index and the reflectance follow from the mean electronic permittivity. The principal indices are listed lowest first, and the birefringence is their spread.", "Tensors have x along a and y in the plane of a and b, and a Born tensor is that of the atom at its site's listed position, with a row for each direction of the field. An element's sites are numbered in the structure's order.", "The listed frequencies are harmonic, at Γ and transverse, with each degenerate set given once, and a negative one is imaginary. Stability away from Γ wasn't calculated.", "The remaining notes are on the crystal's structure and ground state.", "With spin–orbit coupling a gap in r²SCAN is usually too narrow, so it needn't be nearer the real one than the gap without."], "values": {"static_permittivity": null, "electronic_permittivity": 4.69, "ionic_permittivity": null, "refractive_index": 2.17, "principal_refractive_indices": [2.158, 2.165, 2.175], "birefringence": 0.017, "reflectance_below_the_gap": 0.136, "electronic_polarisability_Å3_per_formula_unit": 19.1, "static_permittivity_tensor": null, "electronic_permittivity_tensor": [[4.66, 0, 0], [0, 4.73, 0], [0, 0, 4.69]], "born_charges_e": [{"site": "Y", "mean": 3.99, "tensor": [[3.76, 0, 0], [0, 4.01, 0.34], [0, 0.56, 4.2]]}, {"site": "Bi", "mean": 4.88, "tensor": [[5.22, 0, 0.21], [0, 4.74, 0], [0, 0, 4.69]]}, {"site": "Sn1", "mean": 4.23, "tensor": [[4.38, 0, 0], [0, 3.74, -0.73], [0, -0.7, 4.58]]}, {"site": "Sn2", "mean": 4.18, "tensor": [[3.9, 0, -0.35], [0, 4.8, 0], [-0.36, 0, 3.82]]}, {"site": "O1", "mean": -2.92, "tensor": [[-3.43, 0, 0], [0, -2.43, 0], [0, 0, -2.9]]}, {"site": "O2", "mean": -2.56, "tensor": [[-2.44, 0, 0], [0, -2.52, 0], [0, 0, -2.71]]}, {"site": "O3", "mean": -2.23, "tensor": [[-2.57, 0, 0], [0, -2.04, 0], [0, 0, -2.07]]}, {"site": "O4", "mean": -2.39, "tensor": [[-2.2, 0, -0.26], [-0.01, -2.58, 0.05], [-0.27, 0.04, -2.4]]}], "infrared_active_frequencies_cm-1": [-58, -39, 62, 69, 85, 98, 114, 125, 152, 155, 156, 157, 193, 196, 196, 205, 253, 254, 271, 277, 296, 299, 306, 317, 346, 351, 384, 407, 410, 452, 606, 608, 616, 682, 703], "permittivity_that_each_adds": null, "other_optical_frequencies_cm-1": [-41, 101, 152, 169, 216, 227, 232, 262, 287, 295, 298, 333, 334, 385, 391, 399, 406, 481, 491, 510, 529, 540, 542, 549, 688, 729, 729, 737], "highest_polar_longitudinal_frequency_cm-1": 705}, "structure": {"cell": {"a": 7.397, "b": 7.455, "c": 10.526}, "sites": [["Y", "4a", 0, 0, 0], ["Bi", "4c", 0.25, 0.25, 0.25], ["Sn", "4b", 0, 0, 0.5], ["Sn", "4d", 0.25, 0.25, 0.75], ["O", "4e", 0, 0.25, 0.1158], ["O", "4e", 0, 0.25, 0.4172], ["O", "4e", 0, 0.25, 0.8344], ["O", "16j", 0.2123, 0.0432, 0.6226]], "relaxed_in": "r²SCAN", "starting_structure": "a calculated one from the Materials Project"}, "ground_state": {"method": "r²SCAN", "program": "dft", "energy_above_hull_meV_per_atom": 9, "magnetic_order": "none"}, "notes_on_the_results": {"notes": ["The static permittivity is too unsure to count as a result. A vibration at Γ is imaginary, at 58i cm⁻¹, so in r²SCAN the crystal would distort, unless zero-point motion or heat holds it. The ions' response holds only at a minimum. Moving the atoms along the vibration at 58i cm⁻¹ would lower the space group to Ima2. From the electrons and the real vibrations alone, the static permittivity would be 32.8 along a, 37.0 along b and 47.5 along c, with a mean of 39.1. That leaves out a polar vibration that came out imaginary or at zero, so a real crystal's value may be far higher for a field along that vibration's dipole.", "The lowest optical vibration's kinetic energy is 83% Bi, and the highest one's 100% O.", "The structure's symmetry forbids piezoelectricity.", "The remaining notes are on the crystal's structure and ground state.", "Without spin–orbit coupling, a wide gap in r²SCAN of an oxide of Bi is typically within about 10% of the measured edge of absorption."]}, "run_times": {"this_property": ["r²SCAN DFPT Γ-point phonons, permittivity and Born charges with their ground state (22 atoms, 3×3×3 k-mesh, further k-points of its own for the field's response): 2.2 min on 4 vCPUs (Intel Xeon 6975P-C)."]}}